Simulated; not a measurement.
{"formula": "Sr2CoAsN", "space_group": "P4/mmm", "property": "magnetocrystalline anisotropy and orbital moments", "method": {"name": "r²SCAN with spin–orbit coupling, in the projected form, by second variation, summed by tetrahedra", "program": "dft", "known_error": "On 20 ferromagnetic metals in our tests, given their measured structures and orders, it had the measured easy direction for 16 and the anisotropy constant within a factor of two for 10, but another order can reverse its sign. r²SCAN has no unique form for spins that can tilt. On 60 random magnets with small cells, in the DFT code but with smearing, older PAW data and coarser k-meshes, the spin–orbit part in its multicollinear form, which we trust less, differed from the projected form's by a median of 21%, and had the other sign for 6. In the projected form, second variation came within 10% of self-consistent runs for 56 of the 58 of those that had both."}, "notes": ["The anisotropy is for 0 K, and includes the dipolar energy. We haven't tested the orbital moments against measurements.", "The remaining notes are on the crystal's structure and ground state.", "r²SCAN can give a metal moments that are too large, or that the real one lacks, and can choose the wrong order.", "r²SCAN puts the magnetic metals Cr, Fe and Co too low in energy beside many of their compounds, so this crystal's energy above the hull may be too high."], "values": {"anisotropy_constant_MJ_per_m3": -0.13, "anisotropy_energy_meV_per_magnetic_atom": -0.085, "easy_plane_at_right_angles_to": "c", "direction_is_clear_of_the_k_point_error": true, "orbital_moments_μB": {"spins along c": {"Co": 0.065, "As": 0.004}, "spins along a": {"Co": 0.072, "As": 0.005}}}, "structure": {"cell": {"a": 5.475, "c": 3.56}, "sites": [["Sr", "2e", 0, 0.5, 0.5], ["Co", "1a", 0, 0, 0], ["As", "1c", 0.5, 0.5, 0], ["N", "1b", 0, 0, 0.5]], "relaxed_in": "r²SCAN", "starting_structure": "a calculated one from the Alexandria database"}, "ground_state": {"method": "r²SCAN", "program": "dft", "energy_above_hull_meV_per_atom": 61, "magnetic_order": "antiferromagnetic"}, "notes_on_the_results": {"notes": ["In the calculated order, spins are opposed in all of the Co–Co pairs at 3.56 Å. The real crystal's pattern can be another.", "Spin–orbit coupling is added to the collinear state by second variation. In r²SCAN the spin moments within atomic spheres are Co ±1.67, As ±0.03 μB.", "The spins lie in the plane at right angles to c. Along c they cost 0.085 meV per magnetic atom more, so K = −0.128 MJ/m³, to within about 0.032 from the k-points and how they are summed.", "In meV per magnetic atom, the energy along a less that along c is made of −0.086 from spin–orbit coupling in second variation with smearing, +0.012 from removing the smearing and −0.012 from the dipolar fields between the atoms (without a sample's shape). Half the change in each element's spin–orbit energy is Sr +0.016, Co −0.124, As +0.034, N −0.020. That splits what two elements cause together equally between them, and would add up to the first part if second order were exact.", "Orbital moments are means over a site's atoms, projected on orthogonalised (Löwdin) atomic orbitals, in second variation, and positive where parallel to the atom's spin.", "The dipolar part is summed over the spin density of the run without spin–orbit coupling. It leaves out each atom's field on itself, taking an atom to be all the points that lie nearest to it. With touching spheres as the atoms, it would be −0.015 meV per magnetic atom, in place of −0.012.", "In its projected form, r²SCAN sees the spin density only along the direction that is being tested, so a tilt of the spins away from that direction has no exchange field.", "The finest k-mesh has 5,832 points. The directions' energies are summed on it by tetrahedra, which have no smearing but converge more slowly with the k-mesh. The density, the spin and orbital moments and the elements' shares have a Gaussian smearing of 0.1 eV. The PAW data and the cutoff, of 561 eV, are the defaults of the DFT code."]}, "run_times": {"this_property": ["r²SCAN single point (10 atoms, 216 k-points, spin-polarised): 24 s on 4 vCPUs (Intel Xeon).", "NumPy and SciPy, dipolar sum over the spin density: 7 s on 4 vCPUs (Intel Xeon).", "r²SCAN single point with force-theorem magnetic anisotropy, continued from the converged state, 2 runs (10 atoms, 216 k-points, spin-polarised): 6.1 min (1,728-point k-mesh for the non-self-consistent bands) and 13 min (5,832-point k-mesh for the non-self-consistent bands) on 4 vCPUs (Intel Xeon).", "Together these used 77 vCPU-minutes."]}}